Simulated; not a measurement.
{"formula": "Cu(OH)F", "space_group": "P2_1/c", "property": "lattice thermal conductivity", "of": {"temperature_K": 600}, "method": {"name": "the phonons' Boltzmann equation with three-phonon, four-phonon and isotope scattering but none by spins, and wave-like tunnelling between branches, on forces from r²SCAN+rVV10", "program": "The DFT code, phono3py 4.13 and FourPhonon 1.3, with our own scripts for the force constants", "known_error": "In our tests near 300 K, some in PBEsol, crystals that were too anharmonic for this method or had imaginary modes came out at 0.3 to 4 times the measured value."}, "notes": ["The forces are those of the antiferromagnetic state that was calculated, at 0 K. Heat that the spins carry is left out, and so is their scattering of phonons. That scattering would lower the lattice's part, above all where the spins are disordered. In our test at 300 K, MnF₂, MnO and MnTe, and NiO and Fe₂O₃ with a U, came out at 0.7 to 1.4 times their measured conductivities, but Cr₂O₃ at 3.4 times.", "Wavevectors q are in the reciprocal axes of the conventional cell.", "The remaining notes are on the crystal's structure and ground state.", "Without a U, the gap in r²SCAN+rVV10 of a compound with moments on an open d shell can be several times too narrow.", "r²SCAN+rVV10 can choose the wrong magnetic order, or give one to a crystal that really has none."], "caution": "Some of these results are doubtful; see the notes after them.", "values": {"conductivity_W_per_m_K": null}, "structure": {"cell": {"a": 5.039, "b": 6.309, "c": 5.291, "beta": 113.61}, "sites": [["Cu", "4e", 0.01, 0.1208, 0.2428], ["O", "4e", 0.174, 0.6383, 0.6613], ["H", "4e", 0.3891, 0.6368, 0.7494], ["F", "4e", 0.2722, 0.1127, 0.6275]], "relaxed_in": "r²SCAN+rVV10", "starting_structure": "a measured one from the Crystallography Open Database"}, "ground_state": {"method": "r²SCAN+rVV10", "program": "dft", "energy_above_hull_meV_per_atom": 5, "magnetic_order": "antiferromagnetic"}, "notes_on_the_results": {"notes": ["The conductivity isn't settled, since in displacements as large as thermal motion's at 600 K the cubic forces are 30.5% of the harmonic ones, and we trust force constants of the lattice at rest only up to 30%. Its phonons' widths are on average 7.8% of their frequencies. The fitted force constants give no imaginary phonon.", "The solution itself came to 3.66 W/(m K), as a mean over directions. That and the figures below may be far off, and count as no values. In our tests, crystals that were too anharmonic mostly came out at 0.4 to 0.9 times their measured conductivities, but CuI at 4 times. The force constants were fitted to the forces in 86 randomly displaced supercells, with Born charges found by perturbation theory with PBEsol+U, on the crystal as relaxed in that, with a U of 7 eV on Cu.", "By direction, the solution came to 3.30 W/(m K) along a, 3.48 along b and 4.04 along c, and its principal values are 3.30, 3.48 and 4.20. The lowest lies 1° from a. The lowest isn't settled, since much of it is tunnelling between modes, which this method overestimates across weakly bound layers or chains.", "The heat capacity is 3.52 MJ/(m³ K). In displacements as large as classical thermal motion's, the cubic forces are 30% of the harmonic ones. The strongest bonds set that figure, which says little of a loosely held atom. Over all the modes, most of which carry little heat, the phonons' widths are on average 7.8% of their frequencies, and would be 3.0% without four-phonon scattering. Four-phonon collisions make 19% of the scattering of those that carry the heat.", "Half of the heat is carried by phonons below 57 cm⁻¹, and nine tenths below 134, in a spectrum that reaches 3364 and whose widest gap runs from 1079 to 3157. Half is carried by free paths of over 13 nm, in modes that hold 1.2% of the heat capacity. Half is carried by phonons that are faster than 2.9 km/s, and half by those that live longer than 3.9 ps. These medians follow whichever modes still carry the heat, so more scattering can raise them.", "By frequency, in steps of 25 cm⁻¹ from zero, the shares of the heat are 9, 30, 27, 15, 8, 3, 1, 1 and 1%, with 5% above 225. By branch, counted from the lowest at each wavevector, the first 6 carry 36, 30, 16, 5, 2 and 1%, and the other 42 together 10%.", "These are the 8 modes with the largest shares of the heat on this mesh of 441 wavevectors, each with its number of equivalent wavevectors, its frequency, speed and lifetime, and their joint share: branch 1 at q = (0, 0, 1/7), ×2, 24 cm⁻¹, 4.0 km/s, 20 ps, 2.6%; branch 1 at q = (1/9, 0, −1/7), ×2, 24 cm⁻¹, 4.0 km/s, 19 ps, 2.4%; branch 1 at q = (0, 1/7, 1/7), ×4, 28 cm⁻¹, 3.8 km/s, 12 ps, 2.2%; branch 1 at q = (1/9, 1/7, −1/7), ×4, 26 cm⁻¹, 3.4 km/s, 15 ps, 2.2%; branch 2 at q = (1/9, 1/7, 0), ×4, 32 cm⁻¹, 3.1 km/s, 17 ps, 1.9%; branch 3 at q = (0, 1/7, 0), ×2, 39 cm⁻¹, 5.1 km/s, 9.6 ps, 1.6%; branch 2 at q = (1/9, 1/7, −1/7), ×4, 34 cm⁻¹, 2.8 km/s, 16 ps, 1.6%; branch 1 at q = (1/9, 1/7, 0), ×4, 27 cm⁻¹, 3.1 km/s, 13 ps, 1.5%. The modes nearest Γ also stand for the longer waves that the mesh misses, so their shares, and those of the lowest frequencies, depend on the mesh. The four-phonon rates are sampled at random, so the lifetime and share of a mode that is scattered mostly that way can be far off.", "It would be 25% higher without four-phonon scattering, the same with one isotope of each element, and the same by relaxation times, which treat every collision as resisting the flow. Tunnelling between modes gives 16% of it, or 0.59 W/(m K), which is left out of the shares of the heat above. Our own correction for the longest sound waves, which phono3py's mesh samples poorly, gives 11% of the conductivity. In grains of 100 nm, whose walls scatter every phonon, it is 3.10 W/(m K), or 85% as much. That includes 0.60 W/(m K) of tunnelling, which was calculated again with the walls' scattering added to the modes' widths. Of the heat in those grains, tunnelling aside, half is carried below 66 cm⁻¹ and nine tenths below 149, and the lowest three branches carry 78%. Tunnelling isn't calculated again for the mean values without four-phonon scattering and with one isotope of each element, but is held at 0.59 W/(m K).", "By the fitted force constants, the lowest optical mode at Γ is 111 cm⁻¹, moving the atoms mostly along a, with 83% of its kinetic energy on Cu; and the lowest mode of the waves that double the cell, at q = (1/2, 0, 0), is 32 cm⁻¹, moving the atoms mostly along c, with 67% of its kinetic energy on Cu, 17% on F and 16% on O. Under 40 cm⁻¹ the fit can be off by tens of cm⁻¹, and can hide a weak instability. A mode can be low because its atoms are heavy, so these shares needn't show which atom is held most loosely.", "At 600 K its phonons are strongly damped. Heat then also shifts their frequencies, which is left out, and can change the value by a third or more. The widths and the four-phonon share may be too high, and the conductivity too low, since the crystal has stiff bonds, with phonons up to 3364 cm⁻¹, and where such bonds swing, as in a molecular ion, this method can overstate four-phonon scattering. Hydrogen's zero-point motion is large, and its effect on the force constants is left out. In our test, r²SCAN gave LiH 1.5 times its measured conductivity, and NaH 3 times a pressed pellet's.", "A separate calculation of its harmonic spectrum, by frozen waves, found no imaginary mode at its own wavevectors.", "The remaining notes are on the crystal's structure and ground state.", "The crystal lies 5 meV per atom above another structure of this formula, one from our own calculations in space group P2_12_12_1."]}, "run_times": {"this_property": ["Drawing of randomly displaced supercells: 2 s on 4 vCPUs (Intel Xeon).", "r²SCAN+rVV10 single point, 90 runs (spin-polarised): from 10 s (48 atoms, 12 k-points) to 45 s (80 atoms, 18 k-points) on 16 vCPUs (AMD EPYC), summing to 31 min.", "PBEsol+U single point, 4 runs (16 atoms, spin-polarised): from 12 s (45 k-points, light settings) to 20 s (60 k-points) on 4 vCPUs (AMD EPYC), summing to 64 s.", "PBEsol+U search for the lowest filling of the orbitals, 2 runs (16 atoms, 20 k-points, spin-polarised, light settings): 11 to 15 s each on 4 vCPUs (AMD EPYC).", "PBEsol+U relaxation, 2 runs (16 atoms, spin-polarised): 20 s (60 k-points, 8 steps) and 22 s (240 k-points, 2 steps) on 16 vCPUs (AMD EPYC).", "PBEsol+U single point with band energies, 2 runs (16 atoms, 240 k-points, spin-polarised): 18 s (bands at 32 k-points) and 28 s (bands at 148 k-points) on 16 vCPUs (AMD EPYC).", "PBEsol+U DFPT permittivity and Born charges with their ground state (16 atoms, 120 k-points, further k-points of its own for the field's response, spin-polarised): 35 s on 16 vCPUs (AMD EPYC).", "phono3py and FourPhonon, phonon Boltzmann transport with three-phonon scattering and randomly sampled four-phonon processes, after a fit of force constants to given forces (16 atoms, 441 three-phonon q-points): 3.6 min on 16 vCPUs (Intel Xeon).", "Together these used 10 vCPU-hours."]}}